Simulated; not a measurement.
{"formula": "LiLaO2", "space_group": "P2_1/c", "property": "Seebeck coefficient against doping and temperature", "of": {"carriers": "electrons"}, "method": {"name": "Boltzmann equation at a constant relaxation time, on r²SCAN's bands with spin–orbit coupling", "program": "The DFT code and BoltzTraP2 26.3.1", "known_error": "In our only tests with gaps over 1 eV in r²SCAN, on three oxides and TiCoSb, whose gaps reach 2.2 eV, it fell short of all 14 measured coefficients, typically by a third."}, "notes": ["BoltzTraP2 interpolated the bands from 263 k-points that symmetry leaves distinct, and misses further points near the edges by about 2 meV.", "Each mass is that of one parabolic band with as many electrons and the same conductivity or Seebeck coefficient.", "The values without an axis are for grains of all orientations side by side. In so low a symmetry the axes are the conductivity's principal ones, which are found anew at each doping and temperature.", "While one sign of carrier conducts, the coefficient depends on how the relaxation time changes with energy, and not on its length. The second set of values has scattering in proportion to the density of states, which in doped crystals missed measurements by more, nearly always falling short, and sometimes had the wrong sign.", "Doping only moves the Fermi level in the static crystal's bands, which is crude at 10²¹ per cm³. Phonon drag and polarons are left out, and whether the crystal can be so doped or so heated isn't calculated.", "The remaining notes are on the crystal's structure and ground state.", "The gap in r²SCAN is typically 20 to 30% too narrow, by our tests."], "caution": "Some of these results are doubtful; see the notes after them.", "structure": {"cell": {"a": 5.858, "b": 6.205, "c": 5.891, "beta": 101.9}, "sites": [["Li", "4e", 0.167, 0.1431, 0.1948], ["La", "4e", 0.298, 0.5709, 0.1988], ["O", "4e", 0.0748, 0.6293, 0.7979], ["O", "4e", 0.4072, 0.239, 0.9857]], "relaxed_in": "r²SCAN", "starting_structure": "a calculated one from the Materials Project"}, "values": {"net_doping_per_cm3": [1e+18, 1e+19, 1e+20, 1e+21], "seebeck_coefficient_microvolt_per_K": {"300 K": [-616, -418, -230, -91], "600 K": [-728, -530, -335, -162], "900 K": [-786, -588, -390, -202]}, "seebeck_coefficient_with_scattering_by_density_of_states_microvolt_per_K": {"300 K": [-542, -346, -161, -34], "600 K": [-647, -449, -255, -92], "900 K": [-714, -516, -320, -143]}, "seebeck_coefficient_by_axis_microvolt_per_K": {"best conducting": {"300 K": [-614, -417, -227, -82], "600 K": [-715, -517, -321, -144], "900 K": [-766, -568, -370, -181]}, "second": {"300 K": [-610, -413, -224, -83], "600 K": [-712, -514, -319, -142], "900 K": [-861, -663, -465, -267]}, "third": {"300 K": [-644, -448, -267, -146], "600 K": [-812, -614, -419, -238], "900 K": [-764, -566, -369, -180]}}, "conductivity_over_relaxation_time_1e18_per_ohm_m_s": {"300 K": [0.014, 0.14, 1.4, 11], "600 K": [0.011, 0.11, 1.1, 9.8], "900 K": [0.0095, 0.095, 0.94, 8.7]}, "conductivity_over_relaxation_time_by_axis_1e18_per_ohm_m_s": {"best conducting": {"300 K": [0.028, 0.28, 2.7, 21], "600 K": [0.022, 0.21, 2.1, 18], "900 K": [0.017, 0.17, 1.6, 14]}, "second": {"300 K": [0.01, 0.1, 0.97, 7.4], "600 K": [0.0076, 0.076, 0.74, 6.1], "900 K": [0.006, 0.06, 0.61, 6.6]}, "third": {"300 K": [0.0037, 0.037, 0.37, 4.5], "600 K": [0.0049, 0.049, 0.49, 5.8], "900 K": [0.0058, 0.058, 0.57, 5.0]}}, "fermi_level_above_the_conduction_band_bottom_eV": {"300 K": [-0.12, -0.06, 0.01, 0.12], "600 K": [-0.31, -0.19, -0.06, 0.08], "900 K": [-0.52, -0.34, -0.16, 0.04]}, "conductivity_mass_in_electron_masses": {"300 K": [2.0, 2.0, 2.1, 2.6], "600 K": [2.5, 2.5, 2.5, 2.9], "900 K": [3.0, 3.0, 3.0, 3.2]}, "seebeck_mass_in_electron_masses": {"300 K": [2.6, 2.6, 2.7, 3.2], "600 K": [3.1, 3.1, 3.1, 3.4], "900 K": [3.2, 3.2, 3.2, 3.3]}, "highest_power_factor_over_relaxation_time_1e10_W_per_m_K2_s": {"300 K": 9.2, "600 K": 26, "900 K": 36}, "doping_at_that_power_factor_per_cm3": {"300 K": 6e+20, "600 K": 1e+21, "900 K": 1e+21}, "seebeck_coefficient_at_that_power_factor_microvolt_per_K": {"300 K": -113, "600 K": -162, "900 K": -202}, "gap_of_these_bands_eV": 4.25}, "ground_state": {"method": "r²SCAN", "program": "dft", "energy_above_hull_meV_per_atom": 10, "magnetic_order": "none"}, "notes_on_the_results": {"notes": ["The bands have a gap of 4.25 eV, against a gap of 4.25 eV without spin–orbit coupling. r²SCAN puts empty f bands too low and filled ones too high, so these results would be unreliable if the narrow f bands of La lay near a band edge, which this calculation doesn't tell.", "Within 0.3 eV of their bottom, the conduction bands have minima at the zone-boundary point k = (0.5, 0, 0) (one valley). Here k is in the reciprocal axes of the conventional cell. Valleys with a barrier of under 15 meV between them count as one.", "The highest power factor is sought among the dopings of 10¹⁷ to 10²¹ per cm³ that give the coefficient the carriers' own sign, and leave the Fermi level within 0.5 eV of the gap. At 600 and 900 K it is still rising at one of those limits."]}, "run_times": {"this_property": ["r²SCAN+SOC single point with band energies, 2 runs (16 atoms, 40 k-points): 23 s (bands at 62 k-points) and 49 s (bands at 241 k-points) on 16 vCPUs (AMD EPYC).", "BoltzTraP2, band interpolation and Boltzmann transport (16 atoms, 19 bands, 263 irreducible k-points): 6 s on 4 vCPUs (AMD EPYC).", "BoltzTraP2, band interpolation and search for valleys (16 atoms, 19 bands, 263 irreducible k-points): 2 s on 4 vCPUs (AMD EPYC).", "Together these used 20 vCPU-minutes."]}}